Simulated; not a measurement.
{"material": "amorphous SiO₂/largely crystalline HfO₂ with an oxide layer of 75% Nb and 25% Dy", "family": "dipole layers between amorphous silica and largely crystalline hafnia", "design": {"dopant": "Dy", "codopant": "Nb", "share": 75}, "added_cations_1e14_per_cm2": {"Dy": 1.81, "Nb": 5.44}, "method": "Learned potentials made this structure. NEP89 quenched the two films, and PET-MAD relaxed them, and then, with every mass set to 25 u, melted the middle of the stack at 5000 K, held it at 3200 K for 4.5 ps, cooled it to 1400 K in 9 ps and then to 100 K, and relaxed it. r²SCAN in our DFT code at 500 eV (PAW, Γ point, dipole correction) then relaxed it for up to 12 steps, towards 0.12 eV/Å. Atoms tagged 0 stayed where the potentials put them, and those tagged 2 moved as one body. The undoped stacks' and crystalline oxides' values were calculated beforehand in our DFT code, with the same PAW files. A threshold shift is the vacuum step of a blank, which is the same stack with a layer of HfO₂, less this stack's. The learned potential is poor for open 4f shells, so it melted Y in place of Dy, and only the DFT relaxation tells the two apart. There Dy is trivalent, with its 4f electrons held in the core, so their levels are left out of the gap.", "check_against_measurements": "This method missed its check: for six elements, differences between mean shifts were 0.32 V off, where 0.25 was allowed and predicting no change gives 0.44. That supports a large change's direction, and not its size. The other quantities are unchecked. Measured with Dy alone, in other stacks: about −0.25 V from a 1 nm cap, of which an unknown share reached the interface (Van Elshocht et al., Journal of Vacuum Science and Technology B 27, 209, 2009). No measured shift was compared for Nb.", "limits": "There is no silicon channel, gate metal or fixed charge, and the layer was put at the interface by hand. The potentials have no explicit long-range electrostatics. PET-MAD's energies favour large dipoles more than r²SCAN's do, so it probably exaggerates differences between layers. The slab's free faces can set its gap. The melt's height is fixed by an assumed volume for each oxide, which the added thickness mostly repeats.", "note": "This is one small glass. Its step scatters from glass to glass by 0.6 to 1.2 V, depending on the layer, so only the mean of many is a prediction. A state's shares are as our DFT code divides it among the atoms, and another division would give other shares.", "caution": "Some of these results are doubtful; see the notes after them.", "zero_of_the_shifts": "The blank only adds HfO₂ to HfO₂, which should shift nothing, yet its vacuum step lies 0.26 ± 0.05 V from that of the stack with no layer, for an unknown cause. So the zero of these shifts is unsure by about that much, and those from the blank were mostly more negative than the measured ones. This layer's mean shift is negative from the blank and positive from the stack with no layer, so the calculation doesn't show which way it moves a threshold.", "threshold_shift_of_all_cells_V": {"mean": -0.151, "standard_error": 0.07, "cells": 128, "mean_from_the_stack_with_no_layer": 0.113}, "r2SCAN": {"vacuum_step_hafnia_less_silica_eV": -0.642, "slab_gap_eV": 2.633, "highest_filled_state_shares": {"Si": 0.0, "O": 0.96, "Hf": 0.04, "Nb": 0.0, "Dy": 0.0}, "lowest_empty_state_shares": {"Si": 0.01, "O": 0.32, "Hf": 0.02, "Nb": 0.65, "Dy": 0.0}, "threshold_shift_V": -0.974, "largest_force_left_eV_per_angstrom": 0.09, "dopants": {"Dy": {"effective_coordination_number": 5.46, "oxygen_bond_angstrom": 2.269, "share_of_its_oxygens_on_Si": 0.36, "share_of_its_oxygens_on_Hf": 0.64}, "Nb": {"effective_coordination_number": 5.06, "oxygen_bond_angstrom": 1.936, "share_of_its_oxygens_on_Si": 0.22, "share_of_its_oxygens_on_Hf": 0.63}}, "Si_O_Si_bridges": 42, "oxygens_on_one_Si": 13, "O_O_bonds": 0}, "structure_from_the_learned_potentials": {"cell_angstrom": [10.5, 10.5, 30.0], "elements": "Si O Si O O O O O O Si O O O O Si Si O Si O Si O O O O Si O Si Si O O Si O O Si Si Si O O O Si O Si O O O Si Si Si Si O O O O O O O O O O O Si Si O O Si O O Si O O O O Hf O O O O O O O O O O O Hf Hf Hf O Hf O O O O O Hf Hf O O Hf O Hf O O O Hf O O O O Hf Hf O O Hf O O O O Hf Hf O O Hf Hf O O Hf O O Hf O O O Hf Hf O O O Hf O Hf O Hf O O Nb Nb O O Dy Nb O O O Nb O O O Nb O O Dy O O O O Nb O O O", "tags": "11101010110010101110000110000110000010011010110111100110111000100001110011112122211211121222111221212222121122212221211121121112211112211221222211111111111111111111111111", "positions_angstrom": [[5.046, 2.571, 13.771], [10.373, 1.13, 10.618], [2.791, 9.046, 11.886], [9.895, 1.526, 6.382], [5.199, 5.566, 11.409], [2.95, 8.216, 5.66], [2.102, 9.265, 13.464], [3.954, 6.67, 9.085], [9.998, 3.319, 12.004], [10.164, 1.722, 12.154], [7.539, 0.433, 5.614], [5.524, 9.154, 5.585], [1.715, 7.572, 11.871], [8.316, 4.594, 8.026], [3.079, 1.172, 17.101], [4.426, 3.384, 8.908], [3.56, 2.388, 13.096], [7.143, 4.993, 9.074], [2.086, 2.363, 10.706], [0.412, 2.685, 6.925], [1.203, 8.597, 7.571], [1.874, 0.763, 8.55], [1.94, 2.366, 6.509], [7.193, 6.631, 9.308], [7.001, 7.998, 10.233], [10.326, 4.081, 6.36], [7.068, 9.426, 6.055], [8.041, 10.284, 8.655], [0.317, 2.795, 8.554], [5.466, 8.462, 10.112], [2.524, 1.61, 12.107], [9.375, 7.399, 7.606], [2.1, 6.208, 7.154], [9.219, 7.242, 5.988], [4.06, 9.236, 6.315], [2.875, 1.327, 7.36], [1.093, 1.414, 12.954], [3.12, 4.274, 8.58], [8.546, 5.795, 5.663], [10.17, 4.77, 12.707], [5.908, 9.768, 19.366], [1.636, 7.568, 6.382], [5.833, 1.109, 13.89], [5.764, 4.244, 8.555], [7.251, 4.26, 10.546], [5.81, 4.054, 11.288], [8.265, 1.59, 6.491], [4.107, 8.261, 9.31], [0.724, 6.888, 10.76], [4.75, 3.097, 10.485], [7.794, 9.445, 10.043], [0.289, 7.352, 5.455], [3.415, 0.221, 6.316], [10.205, 5.961, 11.605], [2.912, 8.832, 10.207], [9.588, 9.929, 8.319], [7.127, 7.572, 11.791], [5.963, 3.448, 12.76], [7.634, 0.835, 16.358], [7.849, 1.303, 8.069], [10.303, 8.498, 8.369], [2.657, 5.803, 8.629], [1.492, 5.927, 9.728], [7.112, 9.356, 7.687], [8.732, 4.411, 6.482], [4.313, 8.902, 7.866], [8.168, 8.371, 5.454], [1.024, 1.743, 9.592], [3.091, 0.174, 11.728], [10.453, 8.026, 9.915], [4.19, 2.051, 8.005], [7.878, 3.098, 5.989], [1.177, 10.178, 18.949], [5.597, 4.333, 17.811], [0.877, 5.893, 20.861], [9.654, 6.053, 18.518], [0.76, 4.229, 24.545], [2.658, 5.389, 15.814], [4.262, 4.23, 24.545], [0.761, 9.479, 24.546], [9.513, 1.82, 22.536], [9.769, 0.6, 18.643], [9.623, 3.606, 19.692], [7.762, 9.478, 24.545], [1.428, 10.014, 15.149], [1.397, 3.845, 15.691], [5.355, 4.666, 19.832], [4.263, 9.478, 24.545], [2.463, 7.09, 20.348], [6.012, 9.795, 22.726], [6.01, 1.822, 22.536], [9.513, 9.795, 22.725], [9.178, 7.925, 16.048], [10.133, 2.94, 15.117], [0.375, 6.986, 17.048], [2.511, 8.328, 24.116], [4.258, 7.038, 24.483], [4.163, 6.069, 13.801], [9.513, 3.078, 24.118], [4.656, 1.354, 17.136], [4.262, 5.663, 23.015], [7.764, 4.229, 24.546], [7.764, 7.036, 24.486], [4.263, 1.788, 24.493], [7.943, 5.144, 18.471], [2.511, 4.547, 22.727], [8.223, 3.6, 17.241], [1.675, 8.887, 20.244], [9.513, 4.542, 22.723], [6.012, 3.078, 24.119], [9.513, 8.327, 24.117], [7.313, 8.854, 17.367], [0.762, 7.036, 24.49], [4.263, 0.416, 23.02], [2.506, 7.074, 22.532], [4.088, 5.818, 20.824], [0.763, 1.788, 24.491], [1.095, 3.823, 17.645], [5.974, 1.051, 20.276], [9.014, 9.909, 17.082], [2.514, 1.826, 22.538], [7.444, 9.418, 14.577], [9.443, 1.734, 20.32], [2.512, 3.08, 24.12], [0.085, 8.844, 17.931], [0.821, 0.964, 20.696], [2.837, 2.021, 20.532], [6.013, 4.546, 22.728], [6.013, 7.071, 22.534], [6.378, 2.476, 16.947], [6.454, 6.624, 19.006], [6.49, 6.836, 14.222], [7.233, 4.591, 20.278], [7.763, 0.413, 23.018], [0.761, 5.665, 23.016], [6.861, 1.982, 18.796], [4.673, 2.842, 20.218], [7.762, 1.786, 24.488], [0.763, 0.415, 23.019], [4.97, 3.304, 15.219], [7.764, 5.662, 23.016], [9.515, 7.071, 22.534], [6.012, 8.328, 24.116], [2.513, 9.799, 22.728], [2.267, 1.881, 15.871], [8.788, 4.148, 15.374], [5.448, 6.99, 12.626], [10.061, 10.464, 15.454], [5.4, 7.583, 16.538], [4.84, 5.468, 15.81], [7.634, 0.752, 14.397], [4.108, 0.477, 20.928], [1.058, 4.833, 13.589], [2.015, 3.744, 20.128], [0.683, 4.701, 19.275], [8.898, 1.072, 12.957], [7.463, 2.812, 14.959], [2.452, 1.369, 18.625], [5.587, 8.182, 18.448], [4.198, 8.357, 12.476], [3.882, 7.844, 18.975], [2.145, 6.758, 13.992], [10.351, 5.365, 15.944], [8.857, 5.008, 13.651], [7.55, 5.845, 16.362], [1.695, 6.344, 18.509], [7.317, 7.687, 15.749], [2.433, 10.137, 16.976], [1.382, 8.054, 15.627], [7.856, 0.689, 20.921]]}, "structure_after_r2SCAN": {"cell_angstrom": [10.5, 10.5, 30.0], "elements": "Si O Si O O O O O O Si O O O O Si Si O Si O Si O O O O Si O Si Si O O Si O O Si Si Si O O O Si O Si O O O Si Si Si Si O O O O O O O O O O O Si Si O O Si O O Si O O O O Hf O O O O O O O O O O O Hf Hf Hf O Hf O O O O O Hf Hf O O Hf O Hf O O O Hf O O O O Hf Hf O O Hf O O O O Hf Hf O O Hf Hf O O Hf O O Hf O O O Hf Hf O O O Hf O Hf O Hf O O Nb Nb O O Dy Nb O O O Nb O O O Nb O O Dy O O O O Nb O O O", "tags": "11101010110010101110000110000110000010011010110111100110111000100001110011112122211211121222111221212222121122212221211121121112211112211221222211111111111111111111111111", "positions_angstrom": [[5.052, 2.5, 13.74], [10.371, 1.111, 10.596], [2.744, 9.008, 11.892], [9.895, 1.526, 6.382], [5.188, 5.524, 11.382], [2.95, 8.216, 5.66], [2.057, 9.24, 13.472], [3.954, 6.67, 9.085], [9.954, 3.297, 11.974], [10.143, 1.704, 12.129], [7.539, 0.433, 5.614], [5.524, 9.154, 5.585], [1.662, 7.548, 11.876], [8.316, 4.594, 8.026], [2.971, 1.1, 17.101], [4.426, 3.384, 8.908], [3.56, 2.334, 13.081], [7.142, 4.99, 9.077], [2.089, 2.349, 10.699], [0.412, 2.685, 6.925], [1.203, 8.597, 7.571], [1.874, 0.763, 8.55], [1.94, 2.366, 6.509], [7.177, 6.63, 9.307], [6.983, 7.997, 10.238], [10.326, 4.081, 6.36], [7.068, 9.426, 6.055], [8.041, 10.284, 8.655], [0.317, 2.795, 8.554], [5.449, 8.469, 10.124], [2.502, 1.581, 12.1], [9.375, 7.399, 7.606], [2.1, 6.208, 7.154], [9.219, 7.242, 5.988], [4.06, 9.236, 6.315], [2.875, 1.327, 7.36], [1.067, 1.42, 12.935], [3.12, 4.274, 8.58], [8.546, 5.795, 5.663], [10.112, 4.75, 12.677], [5.8, 9.683, 19.399], [1.636, 7.568, 6.382], [5.825, 1.037, 13.846], [5.764, 4.244, 8.555], [7.259, 4.237, 10.539], [5.816, 4.02, 11.274], [8.265, 1.59, 6.491], [4.094, 8.261, 9.312], [0.688, 6.866, 10.75], [4.759, 3.062, 10.471], [7.772, 9.454, 10.045], [0.289, 7.352, 5.455], [3.415, 0.221, 6.316], [10.15, 5.931, 11.56], [2.882, 8.794, 10.209], [9.588, 9.929, 8.319], [7.096, 7.548, 11.788], [5.959, 3.405, 12.742], [7.552, 0.784, 16.339], [7.849, 1.303, 8.069], [10.303, 8.498, 8.369], [2.657, 5.803, 8.629], [1.489, 5.925, 9.724], [7.112, 9.356, 7.687], [8.732, 4.411, 6.482], [4.313, 8.902, 7.866], [8.168, 8.371, 5.454], [1.023, 1.74, 9.589], [3.041, 0.133, 11.724], [10.436, 8.021, 9.911], [4.19, 2.051, 8.005], [7.878, 3.098, 5.989], [1.054, 10.137, 18.948], [5.529, 4.278, 17.788], [0.742, 5.85, 20.849], [9.518, 5.974, 18.482], [0.618, 4.188, 24.541], [2.633, 5.313, 15.779], [4.119, 4.188, 24.541], [0.619, 9.437, 24.542], [9.371, 1.779, 22.532], [9.634, 0.544, 18.641], [9.491, 3.548, 19.663], [7.619, 9.436, 24.541], [1.325, 9.92, 15.155], [1.323, 3.803, 15.71], [5.213, 4.606, 19.805], [4.12, 9.437, 24.541], [2.35, 7.038, 20.345], [5.87, 9.754, 22.722], [5.868, 1.781, 22.532], [9.37, 9.754, 22.721], [9.068, 7.86, 16.087], [10.089, 2.913, 15.074], [0.252, 6.938, 17.056], [2.369, 8.286, 24.112], [4.116, 6.996, 24.479], [4.136, 5.99, 13.754], [9.37, 3.037, 24.114], [4.551, 1.266, 17.119], [4.12, 5.622, 23.011], [7.622, 4.187, 24.542], [7.622, 6.995, 24.482], [4.121, 1.747, 24.488], [7.816, 5.033, 18.464], [2.369, 4.506, 22.723], [8.11, 3.523, 17.189], [1.595, 8.846, 20.216], [9.37, 4.501, 22.719], [5.87, 3.036, 24.115], [9.37, 8.286, 24.113], [7.2, 8.823, 17.369], [0.62, 6.995, 24.486], [4.121, 0.375, 23.016], [2.364, 7.032, 22.528], [3.958, 5.756, 20.817], [0.62, 1.746, 24.487], [1.01, 3.781, 17.642], [5.838, 0.995, 20.274], [8.905, 9.859, 17.082], [2.371, 1.784, 22.533], [7.414, 9.366, 14.599], [9.304, 1.679, 20.316], [2.37, 3.038, 24.116], [-0.012, 8.798, 17.924], [0.686, 0.912, 20.691], [2.695, 1.972, 20.533], [5.871, 4.504, 22.723], [5.87, 7.03, 22.53], [6.29, 2.38, 16.918], [6.378, 6.561, 18.999], [6.429, 6.816, 14.197], [7.083, 4.488, 20.264], [7.621, 0.372, 23.014], [0.619, 5.624, 23.012], [6.723, 1.9, 18.774], [4.535, 2.788, 20.192], [7.62, 1.745, 24.484], [0.621, 0.374, 23.015], [4.975, 3.221, 15.197], [7.622, 5.621, 23.012], [9.373, 7.029, 22.53], [5.87, 8.287, 24.111], [2.371, 9.758, 22.724], [2.178, 1.836, 15.879], [8.719, 4.099, 15.344], [5.407, 6.95, 12.603], [9.959, 10.4, 15.443], [5.319, 7.504, 16.534], [4.805, 5.393, 15.778], [7.634, 0.699, 14.369], [3.97, 0.435, 20.919], [0.992, 4.834, 13.558], [1.902, 3.707, 20.12], [0.557, 4.655, 19.28], [8.888, 1.016, 12.912], [7.464, 2.716, 14.883], [2.338, 1.316, 18.617], [5.496, 8.114, 18.456], [4.148, 8.316, 12.484], [3.796, 7.74, 18.964], [2.117, 6.696, 13.982], [10.284, 5.308, 15.929], [8.798, 4.973, 13.623], [7.457, 5.765, 16.3], [1.568, 6.292, 18.51], [7.215, 7.633, 15.756], [2.322, 10.069, 16.975], [1.278, 7.969, 15.605], [7.719, 0.649, 20.918]]}, "notes_on_the_results": {"known_limit": "Where our DFT code holds a lanthanide's 4f shell in the core, it uses pslibrary's PAW files with an added f projector. That projector was set by agreement with VASP, so a repeat in VASP isn't wholly independent. "}, "run_times": ["melt and quench of 2 cells with the learned potential PET-MAD, 64 runs (170 atoms): 2,602 to 6,623 s each on 4 vCPUs (AMD EPYC, Intel Xeon).", "r²SCAN relaxation in our DFT code, 128 runs (170 atoms): 112 to 731 s each on 16 vCPUs (AMD EPYC, Intel Xeon).", "HSE06 single point in our DFT code, 4 runs (170 atoms): 587 to 910 s each on 16 vCPUs (AMD EPYC, Intel Xeon)."]}